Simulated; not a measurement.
{"formula": "Sc3Pd2Ga3", "space_group": "P-62m", "property": "optical response and colour of a metal", "method": {"name": "r²SCAN", "program": "dft", "known_error": "In our tests on 21 metals, its reflectance near 633 nm missed the measured one by 4 percentage points in the median, but by 19 to 28 in copper, TiN and AuAl₂, and in an earlier test by 38 in VN."}, "notes": ["The spectrum is that of independent particles, without local fields or spin–orbit coupling. The free electrons' damping isn't calculated, but taken as 0.1 eV. The transitions between bands are smeared by 0.1 eV, and their lifetimes, which would smooth peaks and dips, are left out.", "A reflectance is a flat surface's at normal incidence, and the colour is that of its mirror reflection in daylight. They and ε are means over polarisations. The film is free-standing and has that mean ε, and the sunlight is AM1.5G. The sphere is far smaller than the wavelength, and a value for a range is a mean over photon energy.", "The lowest plasmon is taken as the first energy at which ε₁ rises through zero with an ε₂ under 2, or under 5 if that zero is sharp. The strongest peak of energy loss can lie far higher. Over 8 eV ε₁ often grazes zero, so the plasmon can be many eV wide, and another zero could have counted. Its energy hasn't been tested against measurement."], "structure": {"cell": {"a": 7.026, "c": 3.381}, "sites": [["Sc", "3f", 0.404, 0, 0], ["Pd", "2d", "1/3", "2/3", 0.5], ["Ga", "3g", 0.7678, 0, 0.5]], "relaxed_in": "r²SCAN", "starting_structure": "a calculated one from the Alexandria database"}, "values": {"unscreened_plasma_energy_of_free_electrons_eV": 4.15, "least_unscreened_plasma_energy_over_polarisations_eV": 3.06, "polarisation_of_plasmon_and_onset": "along c", "lowest_plasmon_eV": 13.29, "interband_onset_eV": null, "reflectance_percent": {"450 nm": 49, "550 nm": 56, "633 nm": 58, "650 nm": 59}, "permittivity_at_633_nm": {"ε1": -5.6, "ε2": 18}, "interband_ε2": {"0.5 eV": 76, "0.75 eV": 48, "1 eV": 48, "1.25 eV": 31, "1.5 eV": 26, "2 eV": 17, "3 eV": 13, "5 eV": 7.6}, "plasmonic_quality_−ε1/ε2_at_633_nm": 0.32, "colour_CIELAB": {"L*": 80, "a*": 0, "b*": 6, "C*": 6}, "sunlight_absorbed_by_an_opaque_piece_percent": 37, "daylight_through_a_10_nm_film_percent": 27, "width_of_hyperbolic_range_eV": 0.0, "absorption_of_a_small_sphere_in_water_um2_per_um3": {"400 to 700 nm": 18, "700 to 1350 nm": 4.5}, "mean_interband_ε2_from_800_to_2500_nm": 42}, "ground_state": {"method": "r²SCAN", "program": "dft", "energy_above_hull_meV_per_atom": 77, "magnetic_order": "none"}, "notes_on_the_results": {"notes": ["The free electrons' plasma energy is 4.15 eV (3.1 across c and 5.7 along c). The plasmon is given for light polarised along c, where the crystal conducts best. That polarisation's ε₁ first rises through zero at 3.37 eV, but with an ε₂ of 11 that is too damped to count as a plasmon. The lowest zero that is sharp, or has little loss, is the plasmon at 13.29 eV.", "For light polarised along c, the ε₂ of the transitions between bands is already over 1 at 0.3 eV, the lowest energy that is looked at, so no onset is given. A clear window, in which it stays under 1 just above the plasmon, is looked for only where the plasmon lies under 5 eV.", "At 633 nm, depending on the polarisation, it reflects 61% across c and 54% along c, a contrast of 7 points.", "The absorption of a small sphere of it in water has no strong, clear peak between 0.5 and 5 eV, but rises to 67 μm² per μm³ by 5 eV. The sphere's plasmon needs ε₁ near −3.5 and a small ε₂.", "From 0.74 eV to 1.00 eV, ε₁ is negative for one polarisation and positive for another, and that is the widest of several such stretches. But to count as hyperbolic it has to be larger in size than ε₂ in both, and no such range is 0.05 eV wide. Within that stretch it comes nearest at 0.88 eV, where ε is 5.9 + 53i across c and −47 + 45i along c."]}, "run_times": {"this_property": ["r²SCAN single point with independent-particle optics (8 atoms, 468 k-points, 124 bands, k·p interpolation between the k-points): 68 s on 4 vCPUs (AMD EPYC)."]}}